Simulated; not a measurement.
{"formula": "MnSnGeO6", "space_group": "P4_2nm", "property": "surface energy and band edges", "of": {"face": "(1 0 1)", "terminations": ["O, with MnO at 0.21 Å beneath it as cut", "O, with GeO at 0.21 Å beneath it as cut"]}, "method": {"name": "r²SCAN+U (U = 1.7 eV on Mn) on a slab, with HSE06 for the band edges that are marked so", "program": "dft", "known_error": "Magnets with a gap are untested, and on ten faces of other crystals ionisation energies were on average 0.8 eV too low in r²SCAN and 0.4 eV off in HSE06, and up to 1.7 and 1.1 too low. No slab in those tests had a U."}, "notes": ["The slab was started in the crystal's magnetic order, and no other was tried at the face.", "The band edges are the crystal's own, and leave out the face's states in the gap, which either side may hold.", "The moments are sizes, for each element's outermost atoms, however deep those lie. Each is within a sphere whose radius is about 0.4 of its atom's shortest bond, so a change in that bond at the face changes the value by that alone.", "The cut breaks 8.8 Ge–O (1.89 to 1.91 Å) and 8.8 Mn–O (1.91 to 1.92 Å) bonds per nm², for the two new faces together.", "The slab's two sides differ, so its energy and stress are their means, and any pair of numbers is in the order of the terminations.", "With a U, the d or f electrons at a face may have several states, and no other was sought.", "The slab is bare and stoichiometric. A learned potential (PET-OMat) chose its cut and starting positions, from which r²SCAN+U relaxed it, with its middle held. A reconstruction may have been missed.", "The values leave out spin–orbit coupling.", "The remaining notes are on the crystal's structure and ground state.", "In our tests on oxides, the gap in r²SCAN with a U missed measured ones by 0.5 eV on average, and was about as often too wide as too narrow.", "r²SCAN+U can choose the wrong magnetic order, or give one to a crystal that really has none."], "structure": {"cell": {"a": 4.526, "c": 8.97}, "sites": [["Mn", "2a", 0, 0, 0], ["Sn", "2a", 0, 0, 0.3329], ["Ge", "2a", 0, 0, 0.6657], ["O", "4c", 0.1815, 0.1815, 0.8316], ["O", "4c", 0.2003, 0.2003, 0.5096], ["O", "4c", 0.2014, 0.2014, 0.1571]], "relaxed_in": "r²SCAN+U (U = 1.7 eV on Mn)", "starting_structure": "a calculated one from the Alexandria database", "slab": {"atoms": 90, "thickness_A": 20.2, "surface_cell": {"a": 4.53, "b": 10.05, "gamma": 90.0}}}, "values": {"mean_surface_energy_J_per_m2": 1.35, "ionisation_energy_eV": [7.69, 7.88], "electron_affinity_eV": [6.5, 6.69], "ionisation_energy_hse06_eV": [8.57, 8.8], "electron_affinity_hse06_eV": [6.23, 6.45], "filled_surface_states_above_valence_top_eV": 0.7, "mean_tensile_surface_stress_averaged_over_directions_N_per_m": -1.5, "outer_atoms_move_out_from_slab_middle_A": [{"O": 0.06}, {"O": 0.14}], "moment_within_spheres_of_topmost_atoms_μB": [{"Mn": 2.4}, {"Mn": 2.59}], "their_moment_within_spheres_in_the_crystal_μB": [{"Mn": 2.64}, {"Mn": 2.64}]}, "ground_state": {"method": "r²SCAN+U", "program": "dft", "energy_above_hull_meV_per_atom": 42, "magnetic_order": "ferromagnetic"}, "run_times": {"this_property": ["The learned potential PET-OMat, first guess at the structure, which DFT may not use (18 atoms): 11 s on 4 vCPUs (AMD EPYC).", "The learned potential PET-OMat, screening and relaxations of candidate slabs, 4 runs: from 79 s (at most 96 atoms, 1 face) to 3.8 min (at most 96 atoms, 10 faces) on 16 vCPUs (AMD EPYC), summing to 10 min.", "r²SCAN+U relaxation in a fixed cell, 6 runs (spin-polarised, cell with vacuum): from 28 s (54 atoms, 8 k-points, 5 steps) to 4.8 min (108 atoms, 12 k-points, 8 steps) on 16 vCPUs, summing to 14 min.", "r²SCAN+U single point, 12 runs (spin-polarised): from 23 s (54 atoms, 6 k-points, cell with vacuum) to 16 min (90 atoms, 72 k-points, cell with vacuum) on 16 vCPUs, summing to 36 min.", "r²SCAN+U single point, 4 runs (18 atoms, spin-polarised): from 24 s (90 k-points) to 2.0 min (220 k-points) on 4 vCPUs (Intel Xeon), summing to 4.7 min.", "r²SCAN+U single point with band energies, 3 runs (spin-polarised, cell with vacuum): from 4.8 min (90 atoms, 21 k-points, bands at 18 k-points) to 7.6 min (108 atoms, 20 k-points, bands at 16 k-points) on 16 vCPUs (Intel Xeon), summing to 19 min.", "r²SCAN+U single point with band energies (18 atoms, 75 k-points, bands at 1 k-point, spin-polarised): 16 s on 4 vCPUs (Intel Xeon).", "HSE06 single point with band energies (18 atoms, 75 k-points, bands at 1 k-point, spin-polarised): 54 s on 16 vCPUs (Intel Xeon).", "HSE06 single point with band energies (18 atoms, 75 k-points, bands at 1 k-point, spin-polarised): 85 s on 16 vCPUs (AMD EPYC).", "HSE06 single point, 3 runs (spin-polarised, cell with vacuum): from 3.4 min (54 atoms, 6 k-points) to 10 min (54 atoms, 8 k-points) on 16 vCPUs, summing to 17 min.", "Together these used 27 vCPU-hours.", "These runs were for 3 cuts of its faces together."]}}